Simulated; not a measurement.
{"formula": "SnSb2Te4", "space_group": "R-3m", "property": "phonon spectrum", "method": {"name": "harmonic phonons by finite displacements in r²SCAN+rVV10", "program": "The DFT code for the forces and phonopy 4.13 for the interpolation, with our own scripts for the force constants and sums", "known_error": "In our tests of r²SCAN on insulators without moments, the highest optical frequency at Γ, without any longitudinal shift, was typically 1.3% from the measured one (91 crystals) and the entropy at 298 K 1.2% (62), with nine in ten within about 6 and 4%, but one soft polar mode was 30% too low."}, "notes": ["The force constants are from frozen waves at 8 distinct wavevectors, on a superlattice that is at least 17 Å across.", "The LO–TO splitting is from Born charges and ε∞ found by perturbation theory with r²SCAN.", "The sums over the modes are given whether or not the crystal survives to each temperature, and leave out anharmonicity and thermal expansion.", "An instability between the calculated wavevectors could be missed, as could a weak one to a uniform strain.", "The Debye temperature is that of a Debye spectrum with the same mean frequency, and can lie far from the usual one, which rests on the sound waves.", "The dispersion's lines are in the reciprocal axes of the conventional cell, and run from Γ up to the wave that doubles the primitive cell. A point with * is interpolated, which is least sure for the lowest branches, and can make a real mode imaginary. At ζ = 0 the longitudinal modes have their shift for that direction.", "Wavevectors q are in the reciprocal axes of the conventional cell.", "The values leave out spin–orbit coupling.", "The remaining notes are on the crystal's structure and ground state.", "Without spin–orbit coupling, a narrow gap in r²SCAN+rVV10 of a compound of Sb, Te, Hg or Tl can be too wide as well as too narrow.", "With spin–orbit coupling a gap in r²SCAN+rVV10 is usually too narrow, so it needn't be nearer the real one than the gap without."], "values": {"has_imaginary_modes": false, "highest_frequency_cm-1": 166, "optical_frequencies_at_gamma_cm-1": [34, 34, 45, 45, 51, 61, 61, 83, 99, 99, 106, 106, 108, 108, 113, 118, 159, 166], "frequencies_at_zone_boundary_cm-1": {"q = (0, 0, 3/2)": [14, 14, 21, 30, 30, 43, 62, 62, 69, 69, 87, 94, 94, 102, 102, 111, 111, 113, 139, 162, 166], "q = (1/2, 0, 1/2)": [32, 42, 54, 56, 62, 66, 70, 71, 71, 81, 84, 88, 93, 100, 101, 102, 105, 109, 110, 145, 146], "q = (0, 1/2, 1)": [33, 44, 51, 53, 62, 67, 70, 74, 77, 77, 78, 84, 96, 102, 102, 104, 106, 109, 110, 144, 147]}, "dispersion_cm-1": {"(ζ, 0, 0)": {"ζ = 0": [0, 0, 0, 34, 34, 45, 51, 61, 61, 83, 99, 99, 106, 106, 107, 108, 113, 118, 135, 159, 166], "ζ = 3/8*": [41, 41, 49, 52, 60, 63, 64, 68, 72, 75, 85, 89, 90, 99, 101, 104, 107, 111, 118, 144, 148], "ζ = 3/4": [32, 32, 42, 44, 55, 58, 61, 70, 72, 79, 80, 87, 88, 99, 101, 107, 107, 125, 135, 143, 149], "ζ = 9/8*": [23, 25, 32, 35, 43, 46, 61, 69, 76, 81, 88, 90, 95, 101, 102, 108, 112, 122, 142, 156, 157], "ζ = 3/2": [33, 44, 51, 53, 62, 67, 70, 74, 77, 77, 78, 84, 96, 102, 102, 104, 106, 109, 110, 144, 147]}, "(ζ, ζ, 0)": {"ζ = 0": [0, 0, 0, 34, 34, 45, 51, 61, 61, 83, 99, 99, 106, 106, 107, 108, 113, 118, 135, 159, 166], "ζ = 1/6*": [33, 40, 46, 48, 49, 63, 68, 70, 75, 76, 81, 89, 93, 95, 99, 103, 106, 127, 134, 137, 141], "ζ = 1/4": [43, 47, 52, 60, 65, 66, 66, 72, 78, 79, 80, 83, 91, 100, 104, 106, 107, 118, 126, 132, 133], "ζ = 1/3*": [51, 51, 54, 65, 66, 67, 70, 71, 72, 78, 79, 90, 90, 93, 105, 109, 110, 125, 125, 128, 130], "ζ = 1/2": [33, 44, 51, 53, 62, 67, 70, 74, 77, 77, 78, 84, 96, 102, 102, 104, 106, 109, 110, 144, 147]}, "(0, 0, ζ)": {"ζ = 0": [0, 0, 0, 34, 34, 45, 45, 51, 61, 61, 85, 99, 99, 106, 106, 108, 108, 113, 137, 162, 166], "ζ = 3/8*": [6, 6, 7, 33, 33, 48, 48, 50, 61, 61, 85, 99, 99, 105, 105, 109, 109, 113, 138, 162, 166], "ζ = 3/4*": [10, 10, 14, 32, 32, 48, 56, 56, 62, 62, 86, 98, 98, 104, 104, 110, 110, 113, 138, 162, 166], "ζ = 9/8*": [13, 13, 19, 31, 31, 45, 61, 61, 65, 65, 87, 95, 95, 103, 103, 110, 110, 113, 139, 162, 166], "ζ = 3/2": [14, 14, 21, 30, 30, 43, 62, 62, 69, 69, 87, 94, 94, 102, 102, 111, 111, 113, 139, 162, 166]}}, "density_of_states": {"bin_width_cm-1": 10, "percent_of_modes": [0, 0, 1, 5, 9, 7, 11, 13, 10, 9, 15, 4, 3, 5, 5, 1, 0]}, "mean_frequency_cm-1": 85, "mean_frequency_by_element_cm-1": {"Sn": 77, "Sb": 85, "Te": 87}, "debye_temperature_of_the_mean_frequency_K": 163, "widest_gap_cm-1": 0, "zero_point_energy_meV_per_atom": 15.8, "vibrational_free_energy_meV_per_atom": {"50 K": 14, "100 K": 5, "200 K": -29, "298 K": -74, "600 K": -258, "1000 K": -563}, "vibrational_entropy_J_per_K_mol_atoms": {"50 K": 10.3, "100 K": 23.5, "200 K": 39.6, "298 K": 49.3, "600 K": 66.6, "1000 K": 79.3}, "isochoric_heat_capacity_J_per_K_mol_atoms": {"50 K": 15.6, "100 K": 21.8, "200 K": 24.1, "298 K": 24.6, "600 K": 24.8, "1000 K": 24.9}, "isochoric_specific_heat_at_298_K_J_per_g_K": 0.197, "mean_on_site_force_constant_N_per_m": {"Sn": 48, "Sb": 63, "Te": 62}, "rms_displacement_along_one_axis_at_298_K_Å": {"Sn": 0.132, "Sb": 0.13, "Te": 0.111}, "rms_displacement_along_one_axis_at_0_K_Å": {"Sn": 0.047, "Sb": 0.045, "Te": 0.042}, "rms_displacement_by_axis_at_298_K_Å": {"Sn": {"c": 0.145, "perpendicular to c": 0.125}, "Sb": {"c": 0.14, "perpendicular to c": 0.124}, "Te": {"c": 0.113, "perpendicular to c": 0.11}}}, "measured": ["Measured: highest zone-centre phonon 160.9 cm⁻¹ (Raman scattering).", "Measured: highest zone-centre phonon 162.4 cm⁻¹ (rhombohedral septuple-layer, single crystal, 300 K, Raman).", "Measured: standard entropy 357.2 J/(mol K) (298 K, EMF).", "Measured: standard entropy 361.6 J/(mol K) (298 K, EMF measurements)."], "structure": {"cell": {"a": 4.337, "c": 41.917}, "sites": [["Sn", "3a", 0, 0, 0], ["Sb", "6c", 0, 0, 0.4254], ["Te", "6c", 0, 0, 0.1317], ["Te", "6c", 0, 0, 0.2884]], "relaxed_in": "r²SCAN+rVV10", "starting_structure": "a calculated one from the Materials Project"}, "ground_state": {"method": "r²SCAN+rVV10", "program": "dft", "energy_above_hull_meV_per_atom": 1, "magnetic_order": "none"}, "notes_on_the_results": {"notes": ["The optical frequencies at Γ are without the shift of the longitudinal modes, which takes none above the highest.", "The zone's boundary is listed only where a wave doubles the cell. The softest mode there has 43% of its kinetic energy on Te, 38% on Sb and 19% on Sn, and moves the atoms mostly perpendicular to c.", "The spectrum has no gap wider than 6 cm⁻¹."]}, "run_times": {"this_property": ["r²SCAN+rVV10 single point (7 atoms, 512 k-points): 24 s on 4 vCPUs (AMD EPYC).", "r²SCAN+rVV10 single point, 54 runs: from 22 s (7 atoms, 512 k-points) to 2.5 min (28 atoms, 128 k-points) on 16 vCPUs (AMD EPYC), summing to 75 min.", "r²SCAN DFPT permittivity and Born charges with their ground state (7 atoms, 196 k-points, 1,323-point k-mesh for the density and further k-points of its own for the field's response): 3.8 min on 16 vCPUs (AMD EPYC).", "phonopy, phonon spectrum and thermal properties from given force constants (7 atoms): 2 s on 4 vCPUs (AMD EPYC).", "phonopy, phonon density of states from given force constants (7 atoms): 2 s on 4 vCPUs (AMD EPYC).", "phonopy, phonon dispersion from given force constants (7 atoms): 2 s on 4 vCPUs (AMD EPYC).", "Together these used 21 vCPU-hours."]}}